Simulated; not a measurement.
{"formula": "ZrMoZn", "space_group": "R-3m", "property": "Bader charges", "method": {"name": "r²SCAN, with Bader's analysis of the density", "program": "our DFT code", "known_error": "In our tests on over 100 crystals, our DFT code's and VASP's mean charges of an element differed by 0.01 e in the median, and by about 0.3 e at most, in perchlorates, where our DFT code's match a calculation with all the electrons."}, "notes": ["Sites are numbered by element in the order of the structure's list, and are given only where an element's atoms differ by 0.05 e or more.", "A Bader charge is not an oxidation state: in a salt it's usually smaller, and in an alloy it also counts how the atoms share the space.", "Our own script averages the atoms' charges, and gives any maximum of the density on a bond between two like atoms of a non-metal or metalloid to those atoms.", "Electrons between the atoms, as in an electride, count as an atom's unless the density has a maximum there.", "The remaining notes are on the crystal's structure and ground state.", "r²SCAN can give a metal moments that are too large, or that the real one lacks, and can choose the wrong order."], "structure": {"cell": {"a": 5.333, "c": 38.497}, "sites": [["Zr", "6c", 0, 0, 0.2367], ["Zr", "6c", 0, 0, 0.3207], ["Zr", "6c", 0, 0, 0.4577], ["Mo", "3a", 0, 0, 0], ["Mo", "6c", 0, 0, 0.1118], ["Mo", "9d", 0.5, 0, 0.5], ["Zn", "18h", 0.1617, 0.8383, 0.6111]], "relaxed_in": "r²SCAN", "starting_structure": "a calculated one from the Alexandria database"}, "values": {"mean_charges_e": {"Zr": 1.29, "Mo": -0.69, "Zn": -0.6}, "charges_of_unlike_sites_e": {"Zr1": 1.26, "Zr2": 1.19, "Zr3": 1.4, "Mo1": -0.7, "Mo2": -0.75, "Mo3": -0.64}, "mean_basin_volumes_Å3": {"Zr": 16.0, "Mo": 19.9, "Zn": 16.8}}, "ground_state": {"method": "r²SCAN", "program": "our DFT code", "energy_above_hull_meV_per_atom": 84, "magnetic_order": "antiferromagnetic"}, "run_times": {"this_property": ["Our DFT code, r²SCAN single point with Bader charges (36 atoms, 196 k-points, spin-polarised): 2.6 min on 32 vCPUs (AMD EPYC).", "Our DFT code, r²SCAN single point with Bader charges (36 atoms, 196 k-points, spin-polarised): 86 s on 16 vCPUs (AMD EPYC).", "Together these used 1.8 vCPU-hours."]}}